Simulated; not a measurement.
{"formula": "CsCo(SeO4)2", "space_group": "P-1", "property": "effective masses", "method": {"name": "r²SCAN+U without spin–orbit coupling or phonons, as the bare bands' conductivity masses, averaged over each edge's carriers at 300 K", "program": "The DFT code and BoltzTraP2 26.3.1"}, "notes": ["A carrier's mass is the harmonic mean over directions.", "The distance to the next band is the least at one k-point, among the states within 0.1 eV of the edge.", "A density-of-states mass is that of one band with both spins which would hold as many carriers.", "The moments are held in their order, which a real crystal may have lost at 300 K. Another order, even of nearly the same energy, can halve or double a heavy mass.", "Values are capped at 50 mₑ. A heavier mass is only rough, and the interpolation's noise can make it far too light.", "These masses can depend strongly on the U, and with the same U two codes differed by a quarter in one of our tests. Real carriers in such a crystal may hop as small polarons, which are left out.", "Coordinates of k are in the reciprocal axes of the conventional cell.", "The remaining notes are on the crystal's structure and ground state.", "The crystal's structure is within 0.1 Å of space group P-3.", "In our tests on oxides, the gap in r²SCAN with a U missed measured ones by 0.5 eV on average, and was about as often too wide as too narrow.", "r²SCAN+U can choose the wrong magnetic order, or give one to a crystal that really has none.", "With a U, an order of the d orbitals can distort a crystal far more than it really does."], "caution": "Some of these results are doubtful; see the notes after them.", "structure": {"cell": {"a": 4.968, "b": 5.014, "c": 9.105, "alpha": 89.82, "beta": 89.72, "gamma": 60.32}, "sites": [["Cs", "1a", 0, 0, 0], ["Co", "1b", 0, 0, 0.5], ["Se", "2i", 0.3335, 0.3367, 0.6875], ["O", "2i", 0.0388, 0.2991, 0.6297], ["O", "2i", 0.3047, 0.6624, 0.6284], ["O", "2i", 0.3324, 0.9596, 0.3685], ["O", "2i", 0.333, 0.3371, 0.8655]], "relaxed_in": "r²SCAN+U (U = 2.3 eV on Co)", "starting_structure": "a calculated one, made by putting other elements into a structure from the Materials Project or the Crystallography Open Database and relaxing it with the learned potential PET-OMat"}, "values": {"electron_mass_mₑ": 6.2, "electron_masses_by_direction_mₑ": {"at 18° from the normal to the bc plane": 2.9, "at 18° from b": 7.7, "along c": "over 50"}, "electron_density_of_states_mass_mₑ": 4.2, "effective_density_of_conduction_states_at_300_K_per_cm3": 2.2e+20, "conduction_bottom_at": "Γ", "distance_to_the_next_conduction_band_of_its_spin_eV": 0.26, "distance_to_the_conduction_bottom_of_the_other_spin_eV": 2.85, "hole_mass_mₑ": 6.8, "hole_masses_by_direction_mₑ": {"at 9° from b": 4.2, "at 7° from [101]": 9.2, "at 30° from the normal to the bc plane": 10}, "hole_density_of_states_mass_mₑ": 6.9, "effective_density_of_valence_states_at_300_K_per_cm3": 4.5e+20, "valence_top_at": "zone-boundary point k = (0, 0, 0.5)", "distance_to_the_next_valence_band_of_its_spin_eV": 0.0, "distance_to_the_valence_top_of_the_other_spin_eV": 0.02}, "ground_state": {"method": "r²SCAN+U", "program": "dft", "energy_above_hull_meV_per_atom": 9, "magnetic_order": "ferromagnetic", "kind_of_order_is_decided_in_this_method": false}, "notes_on_the_results": {"notes": ["Electrons, whose edge lies at Γ: 2.90 mₑ at 18° from the normal to the bc plane, 7.67 at 18° from b and 170 along c, with a harmonic mean of 6.23. Their density-of-states mass, that of one band with both spins which would hold as many carriers as all their valleys do, is 4.19 mₑ. At the edge's own wavevector, the next band of its spin lies 0.35 eV higher. Among the states within 0.1 eV of the edge, that vertical distance falls to about 0.26 eV. The other spin's edge lies about 2.85 eV higher.", "HSE06 puts the conduction bottom at zone-boundary point k = (0.5, 0.5, 0), so the electrons' masses may differ from these.", "The gap of these bands, 1.51 eV, is well under HSE06's, 2.82, but HSE06 can overstate the gaps of such compounds, so either may be the nearer.", "The remaining notes are on the crystal's structure and ground state.", "The crystal's relaxation began in space group P-3 with 12 atoms in the primitive cell, and didn't keep that symmetry.", "Another structure of this formula, one built by analogy with a form of CsMnSe₂O₈, in space group C2/m, lies 5 meV per atom below the crystal.", "The magnetic order is undecided, since the lowest states are too close to rank with confidence."], "on_the_method": {"known_error": "We have no test on magnets or on bands as narrow as its electrons' and holes', whose masses depend strongly on the functional and the U, and whose real carriers often hop as small polarons."}}, "run_times": {"this_property": ["r²SCAN+U single point with band energies, 5 runs (12 atoms, 224 k-points, spin-polarised): from 16 s (bands at 14 k-points) to 88 s (bands at 320 k-points) on 16 vCPUs, summing to 3.5 min.", "BoltzTraP2, band interpolation and Boltzmann transport (12 atoms, 12 bands, 428 irreducible k-points): 16 s on 4 vCPUs (AMD EPYC).", "Together these used 57 vCPU-minutes."]}}